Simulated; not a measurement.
{"formula": "CeNdO2Cl2", "space_group": "P4mm", "property": "magnetic ground state among collinear orders", "method": {"name": "r²SCAN+U (U = 1 eV on Ce)", "program": "our DFT code", "known_error": "On oxides and halides of Ce and uranium we have tested it on only two measured magnets, which are too few to give its error."}, "notes": ["The moments are spins alone, and a site's is that within a sphere whose radius is about 0.4 of its atom's shortest bond.", "Nd is calculated as trivalent, with its 4f electrons held in the core, so their moment and levels are left out. Its PAW file is pslibrary's, regenerated with an added f projector that was set by agreement with VASP.", "In our tests on UO₂, CeO₂ and CeF₃, the gap in r²SCAN+U was about 1 to 3 eV too narrow (against the measured gaps in Chen and Kaltsoyannis, J. Phys. Chem. C 126, 11426, 2022; Lukens et al., Chemical Science, 2023; and Itoh et al., Journal of Luminescence, 2009)."], "caution": "Some of these results are doubtful; see the notes after them.", "structure": {"cell": {"a": 4.066, "c": 6.847}, "sites": [["Ce", "1a", 0, 0, 0], ["Nd", "1b", 0.5, 0.5, 0.3476], ["O", "2c", 0.5, 0, 0.1733], ["Cl", "1a", 0, 0, 0.5387], ["Cl", "1b", 0.5, 0.5, 0.7987]], "relaxed_in": "r²SCAN+U (U = 1 eV on Ce)", "starting_structure": "a calculated one from the Open Quantum Materials Database"}, "values": {"magnetic_order_without_the_4f_moments_of_Nd": "ferromagnetic", "kind_of_order_is_decided_in_this_method": false, "net_moment_without_the_4f_moments_of_Nd_μB_per_formula_unit": 1.0, "magnetisation_without_the_4f_moments_of_Nd_T": 0.1, "site_moments_without_the_4f_moments_of_Nd_μB": {"Ce": 0.94}, "list_of_orders": [{"order": "spins opposed in half of the Ce–Ce pairs at 4.07 Å and all at 6.85 Å", "energy_meV_per_magnetic_atom": 0.0}, {"order": "spins opposed in half of the Ce–Ce pairs at 4.07 Å and none at 6.85 Å", "energy_meV_per_magnetic_atom": 0.0}, {"order": "parallel spins", "energy_meV_per_magnetic_atom": 0}, {"order": "spins opposed in none of the Ce–Ce pairs at 4.07 Å and all at 6.85 Å", "energy_meV_per_magnetic_atom": 0.0}, {"order": "spins opposed in all of the Ce–Ce pairs at 4.07 Å and all at 6.85 Å", "energy_meV_per_magnetic_atom": 0.1}]}, "ground_state": {"method": "r²SCAN+U", "program": "our DFT code", "energy_above_hull_meV_per_atom": 0}, "notes_on_the_results": {"notes": ["By their coarse meshes of k-points, the list's energies can be several meV off.", "The magnetic order is undecided, since the lowest states are too close to rank with confidence. One of them has opposed spins and no net moment, and the values are for another.", "This is the lowest state found from seven collinear starts. The list's distances and energies, per Ce, are from rougher runs with fewer k-points, on the structure relaxed from parallel spins. With the full k-points, and relaxed only where that promised a gain, the best other state lies within 0.1 meV per Ce of it. The gap depends on the order: in r²SCAN+U and on the same k-points, another state, with opposed spins and no net moment, has a gap that is 0.18 eV wider. In the rougher runs, an opposed order at +0.1 meV per Ce has a gap in r²SCAN+U that is 0.23 eV wider than parallel spins'. The list leaves out further states, from +0.1 up.", "The electrons with a U may settle in several states, and this is the lowest that a search found in this cell. The orbitals with a U have less symmetry than the starting structure, and the atoms were free to follow. The moment on Ce is the spin alone, without the orbital moment, which opposes the spin and is usually larger. A run that starts from free atoms' orbitals, with high parallel spins, ends instead in a metal. That lies 89 meV per atom above the lowest state that a search of the orbitals finds, with both on a starting guess that a learned potential had relaxed and DFT hadn't."]}}